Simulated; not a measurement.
{"material": "amorphous B₁O₀.₉₁N₀.₃₉ on InGaAs₂", "family": "amorphous insulators on silicon, germanium and other cubic channels", "design": {"channel": "InGaAs2", "host": "B", "guest": null, "share": 0.3, "nitrogen": 0.3}, "what": "one periodic stack of amorphous B₁O₀.₉₁N₀.₃₉ and InGaAs₂(001), with two interfaces", "formula": "Ga24In24As40B84N36O84", "method": "A stack is periodic, with two abrupt interfaces on InGaAs₂(001), and has no native oxide, interlayer, hydrogen or fixed charge. Both of the channel's faces end in Ga and In. The insulator has just enough extra anions to take the electrons of the faces' cut bonds. The channel is an unstrained, ordered cell of eight atoms, and not a random alloy. The insulator was melted and quenched between the faces by the learned potential PET-MAD, with every mass set to 25 u, under restraints that keep the channel whole, its back bonds free of anions, the anions apart and the film unpolarised. Then r²SCAN relaxed it for up to about eight steps at one k-point, with the channel's inner planes held, and lined up the two sides by the potentials at their atoms. The insulator's edges are medians over 6 cells of the glass alone, which PET-MAD quenched and r²SCAN relaxed. They are from PBE0 with 1/ε∞ of exact exchange, in one snapshot of PET-MAD's zero-point and 300 K vibrations. The channel's edges are HSE06's at r²SCAN's lattice, with the valence edge raised as spin–orbit coupling raises r²SCAN's. The code is our DFT code, but for the channel's lattice and spin–orbit shift and the glass's ε∞, which are VASP's.", "check_against_measurements": {"summary": "This method failed its check, against internal photoemission from one group on 12 channels and photoemission from seven groups on silicon. Between channels, a change in the insulator's conduction edge over the channel's valence edge was 0.68 eV off (root mean square), where 0.5 was allowed and predicting no change gives 0.70. A change of insulator was 0.69 eV off for electrons, against 0.64, and 0.87 for holes, against 0.92. Without silica, both were about twice as far off as predicting no change. Against internal photoemission, the conduction edges of insulators other than silica lay 0.5 eV too low on silicon, on average, and 0.5 eV too high on germanium. Barriers for holes were 0.7 eV too high on average, and Al₂O₃'s and HfO₂'s on silicon 0.9 to 2.3 eV too high. Nine of the alloy channels weren't compared, SiGe among them. The channel's gap, which the barrier for electrons subtracts, is unchecked, as are the density, the permittivity and the bonds.", "properties": {}}, "caveats": ["The potential feels no long-range field, and it sets where the ions near the interface end up, and so the interface's dipole. Melting eight pairs again in r²SCAN moved their mean barriers by up to 0.7 eV, and the standard errors leave that out.", "A stack has a gap if r²SCAN gives it over 0.3 eV at its one k-point. The others are averaged in, and the mean is unsound if they are the majority.", "By our own rule, a cell is partly crystallised if its cations' strongest Bragg peak is over half a perfect crystal's. Glassy ones have 0.15 to 0.4 of it, and some lie between.", "The hybrid's gaps of these glasses can miss those of real films by about 2 eV either way. Silica's is 9.9 eV against a measured 8.9 (Afanas'ev and Stesmans, 2000)."], "this_stack": {"electron_barrier_ev": null, "hole_barrier_ev": null, "r2scan_gap_at_one_k_point_ev": 0.034}, "mean_of_all_stacks": {"electron_barrier_ev": null, "hole_barrier_ev": null, "percent_with_a_gap": 30.0}, "partly_crystallised": false, "strongest_bragg_peak_of_the_cations": 0.098, "mean_atom_of_the_channel_faces": {"bonds_to_insulator_anions": 1.75, "bonds_to_insulator_cations": 0.0, "bonds_along_the_face": 0.25, "share_with_under_four_bonds": 0.188}, "largest_force_left_ev_angstrom": 0.171, "quench_ps": 13.8, "structure_from_learned_potential": {"lattice_angstrom": [[11.782, 0.0, 0.0], [0.0, 11.782, 0.0], [0.0, 0.0, 35.858]], "sites_fractional": [["Ga", 0.0587, 0.0032, 0.3962], ["In", 0.2838, 0.3097, 0.4185], ["Ga", 0.9749, 0.491, 0.3944], ["In", 0.2885, 0.7577, 0.4126], ["Ga", 0.467, 0.0082, 0.4084], ["In", 0.7863, 0.2766, 0.4061], ["Ga", 0.5123, 0.5067, 0.4014], ["In", 0.6224, 0.7062, 0.4265], ["As", 0.1272, 0.3764, 0.3697], ["As", 0.3735, 0.1516, 0.3716], ["As", 0.1388, 0.8507, 0.3635], ["As", 0.3916, 0.6319, 0.3647], ["As", 0.6314, 0.3805, 0.3652], ["As", 0.9106, 0.1242, 0.3699], ["As", 0.6044, 0.8779, 0.374], ["As", 0.8753, 0.6563, 0.3735], ["Ga", 0.0089, 0.2521, 0.3273], ["In", 0.257, 0.0081, 0.328], ["Ga", 0.9961, 0.7457, 0.3268], ["In", 0.2525, 0.5039, 0.3271], ["Ga", 0.5052, 0.2547, 0.3286], ["In", 0.7508, 1.0, 0.3328], ["Ga", 0.5084, 0.7605, 0.3274], ["In", 0.7628, 0.5174, 0.3285], ["As", 0.1151, 0.125, 0.2875], ["As", 0.385, 0.375, 0.2875], ["As", 0.1151, 0.625, 0.2875], ["As", 0.385, 0.875, 0.2875], ["As", 0.6151, 0.125, 0.2875], ["As", 0.885, 0.375, 0.2875], ["As", 0.6151, 0.625, 0.2875], ["As", 0.885, 0.875, 0.2875], ["Ga", 0.0, 0.0, 0.2464], ["In", 0.25, 0.25, 0.2464], ["Ga", 0.0, 0.5, 0.2464], ["In", 0.25, 0.75, 0.2464], ["Ga", 0.5, 0.0, 0.2464], ["In", 0.75, 0.25, 0.2464], ["Ga", 0.5, 0.5, 0.2464], ["In", 0.75, 0.75, 0.2464], ["As", 0.1151, 0.375, 0.2054], ["As", 0.385, 0.125, 0.2054], ["As", 0.1151, 0.875, 0.2054], ["As", 0.385, 0.625, 0.2054], ["As", 0.6151, 0.375, 0.2054], ["As", 0.885, 0.125, 0.2054], ["As", 0.6151, 0.875, 0.2054], ["As", 0.885, 0.625, 0.2054], ["Ga", 0.0, 0.25, 0.1643], ["In", 0.25, 0.0, 0.1643], ["Ga", 0.0, 0.75, 0.1643], ["In", 0.25, 0.5, 0.1643], ["Ga", 0.5, 0.25, 0.1643], ["In", 0.75, 0.0, 0.1643], ["Ga", 0.5, 0.75, 0.1643], ["In", 0.75, 0.5, 0.1643], ["As", 0.1151, 0.125, 0.1232], ["As", 0.385, 0.375, 0.1232], ["As", 0.1151, 0.625, 0.1232], ["As", 0.385, 0.875, 0.1232], ["As", 0.6151, 0.125, 0.1232], ["As", 0.885, 0.375, 0.1232], ["As", 0.6151, 0.625, 0.1232], ["As", 0.885, 0.875, 0.1232], ["Ga", 0.9956, 0.0067, 0.0819], ["In", 0.2431, 0.2538, 0.0796], ["Ga", 0.0047, 0.4972, 0.0832], ["In", 0.2432, 0.7554, 0.0807], ["Ga", 0.5003, 0.9978, 0.0841], ["In", 0.7434, 0.2538, 0.0818], ["Ga", 0.5019, 0.4965, 0.0838], ["In", 0.7412, 0.7561, 0.0833], ["As", 0.1068, 0.3842, 0.0361], ["As", 0.379, 0.11, 0.045], ["As", 0.1085, 0.8867, 0.0387], ["As", 0.3783, 0.612, 0.0451], ["As", 0.6154, 0.3829, 0.0396], ["As", 0.8639, 0.1182, 0.04], ["As", 0.6058, 0.877, 0.04], ["As", 0.8829, 0.6242, 0.047], ["Ga", 0.9571, 0.2667, 0.0031], ["In", 0.2389, 0.0166, 0.9948], ["Ga", 0.9602, 0.7717, 0.007], ["In", 0.2807, 0.487, 0.9951], ["Ga", 0.484, 0.2495, 0.0085], ["In", 0.7901, 0.9302, 0.0028], ["Ga", 0.4948, 0.7302, 0.0058], ["In", 0.7573, 0.515, 0.9999], ["N", 0.7995, 0.3763, 0.7531], ["N", 0.4176, 0.4977, 0.7282], ["B", 0.1008, 0.2383, 0.8343], ["B", 0.3315, 0.3173, 0.5733], ["O", 0.0739, 0.2914, 0.5809], ["B", 0.0987, 0.8509, 0.8879], ["O", 0.6589, 0.9591, 0.726], ["B", 0.4453, 0.433, 0.4698], ["O", 0.7535, 0.5247, 0.8001], ["O", 0.605, 0.0579, 0.5169], ["O", 0.8532, 0.7337, 0.5292], ["O", 0.9472, 0.411, 0.9185], ["B", 0.4336, 0.0158, 0.5817], ["O", 0.6076, 0.4541, 0.7604], ["N", 0.9835, 0.4631, 0.6059], ["O", 0.0422, 0.8919, 0.5002], ["B", 0.6738, 0.8562, 0.9119], ["O", 0.7095, 0.801, 0.8819], ["O", 0.4583, 0.7715, 0.4482], ["O", 0.9512, 0.7957, 0.5843], ["N", 0.8267, 0.1903, 0.878], ["B", 0.1833, 0.6726, 0.4928], ["B", 0.1055, 0.2127, 0.9481], ["B", 0.3536, 0.9461, 0.5202], ["B", 0.8647, 0.915, 0.8279], ["O", 0.4132, 0.0309, 0.8131], ["N", 0.364, 0.9791, 0.557], ["B", 0.0141, 0.3429, 0.6086], ["N", 0.1477, 0.9083, 0.762], ["B", 0.8278, 0.9459, 0.6617], ["B", 0.5805, 0.945, 0.7583], ["N", 0.3531, 0.3208, 0.9885], ["B", 0.8474, 0.5424, 0.8319], ["B", 0.7584, 0.2092, 0.5709], ["B", 0.3457, 0.4375, 0.6261], ["O", 0.5954, 0.362, 0.5211], ["B", 0.2344, 0.9624, 0.4597], ["N", 0.1201, 0.9934, 0.4456], ["O", 0.8909, 0.7209, 0.9009], ["O", 0.8759, 0.8132, 0.8429], ["N", 0.5784, 0.0513, 0.8532], ["O", 0.1773, 0.5603, 0.5045], ["B", 0.6193, 0.236, 0.68], ["O", 0.6271, 0.1493, 0.7039], ["O", 0.2918, 0.4354, 0.8816], ["B", 0.1043, 0.7208, 0.9414], ["B", 0.4868, 0.337, 0.5333], ["O", 0.7094, 0.3067, 0.5828], ["B", 0.5574, 0.7269, 0.7756], ["N", 0.4868, 0.633, 0.7642], ["B", 0.4596, 0.6063, 0.596], ["B", 0.235, 0.7181, 0.6993], ["B", 0.0426, 0.4319, 0.8194], ["B", 0.6918, 0.6978, 0.9598], ["B", 0.8127, 0.7429, 0.8693], ["B", 0.5171, 0.5181, 0.7531], ["O", 0.6146, 0.5083, 0.9106], ["B", 0.2206, 0.3935, 0.8539], ["O", 0.5327, 0.5055, 0.4804], ["O", 0.2501, 0.9049, 0.9521], ["B", 0.5383, 0.0084, 0.4891], ["N", 0.3338, 0.9291, 0.4369], ["B", 0.0597, 0.6925, 0.6614], ["O", 0.9813, 0.6371, 0.644], ["O", 0.1283, 0.4973, 0.9171], ["B", 0.0892, 0.4879, 0.501], ["O", 0.863, 0.8581, 0.683], ["O", 0.0657, 0.4082, 0.528], ["B", 0.2494, 0.4845, 0.9132], ["O", 0.8955, 0.9857, 0.5643], ["O", 0.4729, 0.6579, 0.8921], ["B", 0.3952, 0.0312, 0.775], ["B", 0.2905, 0.1794, 0.8572], ["B", 0.8532, 0.3762, 0.9368], ["O", 0.5531, 0.3372, 0.938], ["O", 0.404, 0.3622, 0.5004], ["B", 0.0314, 0.9496, 0.468], ["B", 0.3948, 0.6207, 0.7373], ["O", 0.1038, 0.1134, 0.7561], ["B", 0.4184, 0.8702, 0.4617], ["N", 0.8935, 0.3999, 0.4274], ["B", 0.2855, 0.3201, 0.5046], ["B", 0.8416, 0.8719, 0.4617], ["O", 0.0272, 0.313, 0.8197], ["O", 0.5439, 0.1623, 0.9707], ["N", 0.146, 0.738, 0.6768], ["O", 0.4872, 0.6791, 0.6251], ["O", 0.0047, 0.1829, 0.9628], ["O", 0.5613, 0.7324, 0.6813], ["B", 0.912, 0.9005, 0.5912], ["O", 0.9889, 0.6192, 0.5609], ["B", 0.7106, 0.6313, 0.8162], ["B", 0.562, 0.1375, 0.6219], ["N", 0.5057, 0.0568, 0.6072], ["B", 0.0623, 0.4036, 0.9196], ["O", 0.1135, 0.7542, 0.905], ["B", 0.6184, 0.0613, 0.8919], ["B", 0.6093, 0.4353, 0.6664], ["B", 0.8287, 0.8055, 0.716], ["O", 0.5456, 0.8256, 0.7584], ["O", 0.6716, 0.8077, 0.9477], ["B", 0.6692, 0.3188, 0.6181], ["B", 0.6138, 0.4631, 0.504], ["N", 0.509, 0.6286, 0.5608], ["O", 0.9957, 0.6981, 0.9569], ["O", 0.7188, 0.1542, 0.4716], ["B", 0.8878, 0.6816, 0.9351], ["O", 0.93, 0.9507, 0.7987], ["B", 0.9745, 0.5178, 0.6415], ["O", 0.3461, 0.446, 0.6646], ["O", 0.7136, 0.5198, 0.5082], ["N", 0.7945, 0.6373, 0.9558], ["O", 0.2294, 0.2942, 0.4736], ["O", 0.1948, 0.7159, 0.9644], ["N", 0.5555, 0.0419, 0.4513], ["N", 0.5354, 0.5282, 0.6708], ["O", 0.935, 0.2196, 0.7557], ["B", 0.2841, 0.8, 0.9623], ["O", 0.4084, 0.1779, 0.8577], ["N", 0.2124, 0.1659, 0.9618], ["N", 0.3215, 0.6927, 0.7188], ["O", 0.7588, 0.1781, 0.5347], ["O", 0.9174, 0.9462, 0.4521], ["B", 0.5814, 0.6898, 0.5439], ["O", 0.9301, 0.0261, 0.7379], ["O", 0.6453, 0.9706, 0.7921], ["O", 0.1693, 0.7523, 0.5213], ["B", 0.6488, 0.1132, 0.4429], ["O", 0.1179, 0.301, 0.9232], ["B", 0.8096, 0.461, 0.5199], ["O", 0.0161, 0.4949, 0.471], ["B", 0.6775, 0.042, 0.7017], ["O", 0.6389, 0.7073, 0.8029], ["N", 0.8734, 0.9583, 0.6241], ["O", 0.2898, 0.0579, 0.762], ["B", 0.9211, 0.4244, 0.4646], ["O", 0.2948, 0.3466, 0.6095], ["N", 0.7537, 0.7107, 0.7141], ["B", 0.6924, 0.1308, 0.5083], ["O", 0.8583, 0.3893, 0.4948], ["B", 0.2858, 0.2461, 0.9731], ["O", 0.6403, 0.9682, 0.9135], ["N", 0.4474, 0.3007, 0.5661], ["B", 0.1284, 0.3383, 0.5506], ["B", 0.1298, 0.0509, 0.8595], ["B", 0.6602, 0.0025, 0.827], ["B", 0.8143, 0.0978, 0.8589], ["B", 0.7394, 0.2358, 0.9001], ["O", 0.3157, 0.5179, 0.9412], ["O", 0.8559, 0.3694, 0.9763], ["B", 0.4653, 0.0874, 0.8411], ["B", 0.9449, 0.5172, 0.5719], ["O", 0.3875, 0.5183, 0.602], ["N", 0.6355, 0.1732, 0.9088], ["N", 0.7485, 0.3509, 0.9173], ["B", 0.4273, 0.4856, 0.689], ["O", 0.8749, 0.8344, 0.7492], ["N", 0.2432, 0.9375, 0.4997], ["N", 0.0963, 0.6945, 0.7712], ["B", 0.944, 0.3409, 0.6715], ["O", 0.6117, 0.648, 0.983], ["O", 0.6522, 0.7512, 0.525], ["O", 0.6709, 0.1443, 0.4078], ["O", 0.9428, 0.4905, 0.836], ["O", 0.85, 0.4776, 0.5545], ["O", 0.6009, 0.3457, 0.691], ["B", 0.7591, 0.7587, 0.5094], ["N", 0.4109, 0.4269, 0.4331], ["B", 0.0747, 0.5886, 0.776], ["O", 0.3897, 0.7749, 0.9729], ["B", 0.1231, 0.8038, 0.7672], ["N", 0.2463, 0.3162, 0.5427], ["B", 0.87, 0.2984, 0.7371], ["O", 0.8864, 0.286, 0.6973], ["O", 0.481, 0.0125, 0.7514], ["O", 0.7484, 0.0256, 0.6713], ["O", 0.1955, 0.7026, 0.457], ["O", 0.0642, 0.1283, 0.8406], ["B", 0.9306, 0.7182, 0.5573], ["N", 0.7812, 0.0017, 0.8409], ["N", 0.7638, 0.7985, 0.4711], ["O", 0.1443, 0.4659, 0.839], ["N", 0.7844, 0.6348, 0.8475], ["N", 0.4518, 0.9253, 0.4962], ["B", 0.9134, 0.9372, 0.7615], ["B", 0.1536, 0.8619, 0.5097], ["O", 0.813, 0.1483, 0.5979], ["B", 0.5746, 0.2194, 0.9401], ["O", 0.9865, 0.2854, 0.6402], ["B", 0.5275, 0.6444, 0.6581], ["B", 0.99, 0.1208, 0.7502], ["B", 0.5345, 0.5807, 0.9019], ["N", 0.0881, 0.9452, 0.8716], ["N", 0.6205, 0.2233, 0.6388], ["O", 0.9623, 0.4586, 0.6733], ["O", 0.6766, 0.4226, 0.6348], ["N", 0.2165, 0.2722, 0.846], ["B", 0.7234, 0.4453, 0.7687], ["O", 0.052, 0.4835, 0.78], ["B", 0.654, 0.7249, 0.7009], ["B", 0.1796, 0.0236, 0.7601], ["O", 0.2414, 0.0781, 0.8669], ["B", 0.637, 0.3993, 0.9223], ["B", 0.8558, 0.044, 0.5961]]}, "structure_after_r2scan": {"lattice_angstrom": [[11.782, 0.0, 0.0], [0.0, 11.782, 0.0], [0.0, 0.0, 35.858]], "sites_fractional": [["Ga", 0.0508, 0.9975, 0.3989], ["In", 0.2794, 0.3061, 0.4197], ["Ga", 0.9668, 0.4856, 0.3964], ["In", 0.2775, 0.7496, 0.4134], ["Ga", 0.4546, 0.0018, 0.4111], ["In", 0.7733, 0.2679, 0.4063], ["Ga", 0.5071, 0.5053, 0.4042], ["In", 0.6131, 0.7002, 0.4294], ["As", 0.1214, 0.3728, 0.3707], ["As", 0.3706, 0.1481, 0.3723], ["As", 0.1337, 0.8498, 0.3636], ["As", 0.3841, 0.6263, 0.3651], ["As", 0.6237, 0.3806, 0.3654], ["As", 0.9031, 0.1181, 0.3709], ["As", 0.5965, 0.8735, 0.3751], ["As", 0.8737, 0.6532, 0.3741], ["Ga", 0.0045, 0.2475, 0.3286], ["In", 0.2547, 0.0059, 0.3289], ["Ga", 0.9939, 0.7429, 0.3272], ["In", 0.2474, 0.4981, 0.3277], ["Ga", 0.5028, 0.2523, 0.3294], ["In", 0.7453, 0.9929, 0.3337], ["Ga", 0.5037, 0.7545, 0.3284], ["In", 0.7599, 0.5145, 0.3294], ["As", 0.1151, 0.125, 0.2875], ["As", 0.385, 0.375, 0.2875], ["As", 0.1151, 0.625, 0.2875], ["As", 0.385, 0.875, 0.2875], ["As", 0.6151, 0.125, 0.2875], ["As", 0.885, 0.375, 0.2875], ["As", 0.6151, 0.625, 0.2875], ["As", 0.885, 0.875, 0.2875], ["Ga", 0.0, 0.0, 0.2464], ["In", 0.25, 0.25, 0.2464], ["Ga", 0.0, 0.5, 0.2464], ["In", 0.25, 0.75, 0.2464], ["Ga", 0.5, 0.0, 0.2464], ["In", 0.75, 0.25, 0.2464], ["Ga", 0.5, 0.5, 0.2464], ["In", 0.75, 0.75, 0.2464], ["As", 0.1151, 0.375, 0.2054], ["As", 0.385, 0.125, 0.2054], ["As", 0.1151, 0.875, 0.2054], ["As", 0.385, 0.625, 0.2054], ["As", 0.6151, 0.375, 0.2054], ["As", 0.885, 0.125, 0.2054], ["As", 0.6151, 0.875, 0.2054], ["As", 0.885, 0.625, 0.2054], ["Ga", 0.0, 0.25, 0.1643], ["In", 0.25, 0.0, 0.1643], ["Ga", 0.0, 0.75, 0.1643], ["In", 0.25, 0.5, 0.1643], ["Ga", 0.5, 0.25, 0.1643], ["In", 0.75, 0.0, 0.1643], ["Ga", 0.5, 0.75, 0.1643], ["In", 0.75, 0.5, 0.1643], ["As", 0.1151, 0.125, 0.1232], ["As", 0.385, 0.375, 0.1232], ["As", 0.1151, 0.625, 0.1232], ["As", 0.385, 0.875, 0.1232], ["As", 0.6151, 0.125, 0.1232], ["As", 0.885, 0.375, 0.1232], ["As", 0.6151, 0.625, 0.1232], ["As", 0.885, 0.875, 0.1232], ["Ga", 0.9955, 0.0073, 0.0814], ["In", 0.2441, 0.2538, 0.0793], ["Ga", 0.006, 0.4964, 0.0829], ["In", 0.2442, 0.7555, 0.0806], ["Ga", 0.5012, 0.9976, 0.0836], ["In", 0.7442, 0.2532, 0.0812], ["Ga", 0.5033, 0.4965, 0.0836], ["In", 0.7434, 0.755, 0.083], ["As", 0.1118, 0.3864, 0.0356], ["As", 0.3845, 0.1148, 0.0445], ["As", 0.1118, 0.8883, 0.039], ["As", 0.3847, 0.6177, 0.0455], ["As", 0.6194, 0.3869, 0.0391], ["As", 0.867, 0.1204, 0.0391], ["As", 0.6114, 0.8798, 0.04], ["As", 0.8885, 0.6268, 0.0472], ["Ga", 0.9602, 0.2706, 0.0026], ["In", 0.2422, 0.0211, 0.996], ["Ga", 0.962, 0.7765, 0.0065], ["In", 0.2871, 0.4931, 0.9955], ["Ga", 0.4904, 0.2544, 0.0069], ["In", 0.792, 0.9335, 0.0], ["Ga", 0.5045, 0.7324, 0.0052], ["In", 0.7632, 0.5194, 0.9998], ["N", 0.8385, 0.3686, 0.7576], ["N", 0.455, 0.4848, 0.7235], ["B", 0.1296, 0.2435, 0.8343], ["B", 0.3338, 0.2906, 0.5737], ["O", 0.0792, 0.28, 0.583], ["B", 0.118, 0.8611, 0.8897], ["O", 0.6929, 0.9362, 0.7291], ["B", 0.4495, 0.41, 0.4713], ["O", 0.7798, 0.5195, 0.8005], ["O", 0.6085, 0.0261, 0.5182], ["O", 0.8005, 0.7396, 0.5382], ["O", 0.9682, 0.4294, 0.9224], ["B", 0.418, 0.9697, 0.5852], ["O", 0.6511, 0.4506, 0.7534], ["N", 0.9783, 0.4499, 0.607], ["O", 0.0332, 0.856, 0.4984], ["B", 0.6952, 0.8618, 0.9111], ["O", 0.7286, 0.8062, 0.8809], ["O", 0.4478, 0.7611, 0.4484], ["O", 0.9415, 0.7612, 0.5849], ["N", 0.8471, 0.1882, 0.8799], ["B", 0.1786, 0.646, 0.4916], ["B", 0.1085, 0.2187, 0.948], ["B", 0.3421, 0.9196, 0.5219], ["B", 0.8888, 0.9128, 0.8274], ["O", 0.4438, 0.0691, 0.8097], ["N", 0.3466, 0.9371, 0.5601], ["B", 0.0176, 0.3311, 0.6101], ["N", 0.1949, 0.9282, 0.7743], ["B", 0.8647, 0.9223, 0.6632], ["B", 0.6072, 0.9326, 0.7593], ["N", 0.3577, 0.3254, 0.988], ["B", 0.8688, 0.5415, 0.834], ["B", 0.7813, 0.1538, 0.5692], ["B", 0.3439, 0.4136, 0.6264], ["O", 0.5976, 0.3137, 0.5189], ["B", 0.2229, 0.9472, 0.4617], ["N", 0.1083, 0.977, 0.448], ["O", 0.9064, 0.7241, 0.9012], ["O", 0.8952, 0.8108, 0.8423], ["N", 0.6053, 0.0592, 0.8533], ["O", 0.1756, 0.5332, 0.5028], ["B", 0.6334, 0.1961, 0.6784], ["O", 0.6585, 0.1207, 0.7046], ["O", 0.3162, 0.4322, 0.8876], ["B", 0.1173, 0.7271, 0.943], ["B", 0.4881, 0.2997, 0.5322], ["O", 0.6998, 0.2291, 0.5785], ["B", 0.5797, 0.7166, 0.7744], ["N", 0.517, 0.6194, 0.7607], ["B", 0.4415, 0.5853, 0.5942], ["B", 0.2387, 0.6911, 0.7059], ["B", 0.0695, 0.4386, 0.8245], ["B", 0.7054, 0.702, 0.9592], ["B", 0.8308, 0.7434, 0.8691], ["B", 0.5549, 0.5096, 0.7478], ["O", 0.6304, 0.5133, 0.9088], ["B", 0.244, 0.3928, 0.86], ["O", 0.5446, 0.4711, 0.4825], ["O", 0.258, 0.9106, 0.9535], ["B", 0.5323, 0.9884, 0.4912], ["N", 0.3234, 0.9201, 0.4384], ["B", 0.0618, 0.6745, 0.668], ["O", 0.9929, 0.6255, 0.6448], ["O", 0.1565, 0.501, 0.9247], ["B", 0.0884, 0.4594, 0.4996], ["O", 0.8967, 0.8318, 0.6841], ["O", 0.0677, 0.3802, 0.5264], ["B", 0.2768, 0.4906, 0.9178], ["O", 0.9568, 0.9617, 0.5679], ["O", 0.491, 0.6626, 0.8884], ["B", 0.4315, 0.047, 0.7724], ["B", 0.3159, 0.1806, 0.8591], ["B", 0.8705, 0.3877, 0.9367], ["O", 0.5788, 0.3442, 0.9395], ["O", 0.4056, 0.3355, 0.5004], ["B", 0.0208, 0.9243, 0.4686], ["B", 0.4196, 0.6022, 0.7354], ["O", 0.1335, 0.1186, 0.7558], ["B", 0.4082, 0.8593, 0.4627], ["N", 0.8806, 0.391, 0.4266], ["B", 0.2859, 0.2999, 0.5051], ["B", 0.8322, 0.8493, 0.463], ["O", 0.0585, 0.3205, 0.819], ["O", 0.5555, 0.1674, 0.97], ["N", 0.1401, 0.7152, 0.6889], ["O", 0.4977, 0.6454, 0.6222], ["O", 0.0043, 0.1927, 0.9609], ["O", 0.6239, 0.6812, 0.6695], ["B", 0.9425, 0.8726, 0.5934], ["O", 0.9177, 0.5854, 0.5561], ["B", 0.7325, 0.6264, 0.8164], ["B", 0.5539, 0.0845, 0.6239], ["N", 0.4909, 0.0047, 0.6114], ["B", 0.0824, 0.4125, 0.9224], ["O", 0.1287, 0.764, 0.9071], ["B", 0.6425, 0.0686, 0.8921], ["B", 0.6228, 0.389, 0.6592], ["B", 0.8618, 0.7824, 0.7176], ["O", 0.5596, 0.8179, 0.7601], ["O", 0.6881, 0.813, 0.9469], ["B", 0.6658, 0.2571, 0.6133], ["B", 0.6226, 0.4184, 0.5048], ["N", 0.4687, 0.6132, 0.5571], ["O", 0.008, 0.7023, 0.9577], ["O", 0.7192, 0.1264, 0.4728], ["B", 0.9014, 0.684, 0.9353], ["O", 0.9536, 0.9481, 0.798], ["B", 0.982, 0.5074, 0.6421], ["O", 0.3566, 0.4224, 0.6651], ["O", 0.7227, 0.4692, 0.5129], ["N", 0.8072, 0.64, 0.9557], ["O", 0.2272, 0.2776, 0.4742], ["O", 0.2071, 0.7211, 0.9664], ["N", 0.5466, 0.0281, 0.4536], ["N", 0.5541, 0.4867, 0.6631], ["O", 0.9469, 0.1926, 0.7608], ["B", 0.2951, 0.8063, 0.9634], ["O", 0.4339, 0.1811, 0.8628], ["N", 0.2107, 0.1708, 0.9646], ["N", 0.3334, 0.6685, 0.7219], ["O", 0.7852, 0.1109, 0.5341], ["O", 0.9069, 0.9239, 0.4531], ["B", 0.544, 0.6599, 0.537], ["O", 0.975, 0.0067, 0.7367], ["O", 0.6669, 0.9575, 0.7945], ["O", 0.1653, 0.7235, 0.5205], ["B", 0.6383, 0.102, 0.4455], ["O", 0.1283, 0.305, 0.9228], ["B", 0.8162, 0.4023, 0.5214], ["O", 0.0131, 0.4678, 0.47], ["B", 0.7118, 0.0153, 0.7033], ["O", 0.6592, 0.6978, 0.8021], ["N", 0.9145, 0.9361, 0.6266], ["O", 0.3272, 0.0747, 0.757], ["B", 0.9183, 0.3979, 0.4635], ["O", 0.3024, 0.3177, 0.6107], ["N", 0.7893, 0.6858, 0.7164], ["B", 0.7017, 0.0908, 0.5089], ["O", 0.8648, 0.3446, 0.4928], ["B", 0.288, 0.2504, 0.9736], ["O", 0.6688, 0.9761, 0.9134], ["N", 0.4481, 0.2682, 0.5656], ["B", 0.1308, 0.3183, 0.5511], ["B", 0.1527, 0.0543, 0.8588], ["B", 0.6836, 0.0021, 0.8277], ["B", 0.8415, 0.0993, 0.8587], ["B", 0.7602, 0.2435, 0.9003], ["O", 0.3452, 0.533, 0.944], ["O", 0.8622, 0.377, 0.9762], ["B", 0.4945, 0.1032, 0.8416], ["B", 0.9201, 0.4813, 0.5732], ["O", 0.3654, 0.5025, 0.6026], ["N", 0.658, 0.1804, 0.9097], ["N", 0.7705, 0.3606, 0.9147], ["B", 0.4485, 0.4587, 0.6846], ["O", 0.9067, 0.8183, 0.7507], ["N", 0.2323, 0.9124, 0.5008], ["N", 0.1525, 0.7143, 0.7877], ["B", 0.9651, 0.332, 0.6743], ["O", 0.6247, 0.654, 0.9828], ["O", 0.617, 0.6994, 0.5129], ["O", 0.647, 0.1503, 0.4117], ["O", 0.9633, 0.489, 0.8391], ["O", 0.8585, 0.397, 0.5566], ["O", 0.6201, 0.3088, 0.6869], ["B", 0.7278, 0.7363, 0.5093], ["N", 0.4088, 0.4192, 0.4353], ["B", 0.122, 0.6084, 0.7878], ["O", 0.4026, 0.7839, 0.9727], ["B", 0.1756, 0.8223, 0.7812], ["N", 0.2482, 0.2941, 0.5433], ["B", 0.9018, 0.2813, 0.7414], ["O", 0.9211, 0.2744, 0.7029], ["O", 0.5142, 0.0075, 0.7507], ["O", 0.7853, 0.0007, 0.6737], ["O", 0.1882, 0.6767, 0.4556], ["O", 0.0907, 0.1338, 0.8392], ["B", 0.8883, 0.6961, 0.5593], ["N", 0.8082, 0.0033, 0.8406], ["N", 0.7525, 0.7772, 0.472], ["O", 0.1627, 0.4667, 0.8486], ["N", 0.8021, 0.632, 0.8486], ["N", 0.4416, 0.9098, 0.4977], ["B", 0.945, 0.9228, 0.7609], ["B", 0.1448, 0.8327, 0.5095], ["O", 0.8573, 0.124, 0.5964], ["B", 0.5942, 0.226, 0.9406], ["O", 0.0002, 0.275, 0.6429], ["B", 0.5585, 0.6028, 0.6503], ["B", 0.0194, 0.1064, 0.7513], ["B", 0.5512, 0.5856, 0.8992], ["N", 0.1021, 0.9538, 0.8722], ["N", 0.6185, 0.1705, 0.6383], ["O", 0.9773, 0.4495, 0.6748], ["O", 0.6799, 0.3653, 0.6264], ["N", 0.2433, 0.2751, 0.8483], ["B", 0.7579, 0.4445, 0.7692], ["O", 0.0911, 0.505, 0.7876], ["B", 0.7062, 0.681, 0.6935], ["B", 0.2186, 0.0398, 0.7622], ["O", 0.2658, 0.0773, 0.8657], ["B", 0.6579, 0.4066, 0.9211], ["B", 0.91, 0.0227, 0.5979]]}, "definitions": "The barrier for holes is the channel's valence edge less the insulator's, and that for electrons is the insulator's conduction edge less the channel's. By our own rule, the glass's valence edge passes over one filled level for every 20 anions, which in oxides usually puts it 0.2 to 0.7 eV under the highest, and with nitrogen can put it further. Its conduction edge passes over up to as many empty levels that are spread over fewer than ten atoms.", "notes_on_the_results": {"why_null": "Most of this design's stacks have no gap, so charge can cross their interfaces and pin the line-up. The mean barriers are left null, as are those of each stack with no gap."}, "run_times": ["r²SCAN and HSE06 on the channel's crystal in our DFT code (8 atoms): 279 s on 16 vCPUs (AMD EPYC).", "melt, quench and vibrations of the glass with PET-MAD, 6 runs (136 atoms): 3,403 to 3,578 s each on 4 vCPUs (AMD EPYC).", "r²SCAN relaxation of the glass in our DFT code, 6 runs (136 atoms): 225 to 454 s each on 16 vCPUs (AMD EPYC).", "levels of the glass in our DFT code, once with HSE06 and twice with dielectric-dependent PBE0, 6 runs (136 atoms): 219 to 426 s each on 16 vCPUs (AMD EPYC, Intel Xeon).", "melt and quench of the insulator on the channel with PET-MAD, 10 runs (292 atoms): 1,083 to 2,457 s each on 16 vCPUs (AMD EPYC, Intel Xeon).", "r²SCAN relaxation of the stack in our DFT code, 10 runs (292 atoms): 338 to 1,257 s each on 16 vCPUs (AMD EPYC, Intel Xeon)."]}